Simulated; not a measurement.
{"formula": "Sr2ZnS3", "space_group": "Pnma", "property": "point defect", "of": {"defect": "Li on Sr's site", "site": ["Sr", "4c", 0.2424, 0.25, 0.9579]}, "method": {"name": "r²SCAN supercell at one k-point, searched from several starting structures in PBEsol, corrected for its size, and set against HSE06's band edges", "program": "VASP 6.6.1, with our DFT code for the band edges and the permittivity, and pydefect 0.10.1 for the correction", "known_error": "Twenty-four acceptors' levels were 0.26 eV from measured ones on average, and mostly too deep, and localised holes were up to 0.8 eV too deep; formation energies were 0.5 eV off for Schottky and Frenkel pairs, nearly all in halides, and a like calculation of neutral oxygen vacancies was 0.8 eV off."}, "notes": ["The remaining notes are on the crystal's structure and ground state.", "The gap in r²SCAN is typically 20 to 30% too narrow, by our tests."], "caution": "Some of these results are doubtful; see the notes after them.", "values": {"host_band_gap_eV": 3.38, "stable_charges": [1, 0, -1], "further_charges_may_be_stable": true, "transition_levels": [{"charges": "+1/0", "above_valence_band_eV": 0.47, "below_conduction_band_eV": 2.91}, {"charges": "0/-1", "above_valence_band_eV": 0.53, "below_conduction_band_eV": 2.85, "kind": "hole localised at the defect"}], "formation_energy_with_fermi_level_at_valence_band_top_eV": {"+1": 0.8, "0": 1.27, "-1": 1.8}, "formation_energy_with_fermi_level_in_mid_gap_eV": 0.11, "growth_for_these_energies": {"favours_the_defect": "most", "chemical_potentials_from_elements_at_0_K_eV": {"Li": -2.27, "Sr": -4.93}, "in_equilibrium_with": ["the phases into which the crystal would decompose, in its place", "elemental S", "solid SrS from the Materials Project", "solid Li₂S from the Materials Project"]}, "unpaired_electrons": {"+1": 0, "0": 1, "-1": 0}, "capture_of_a_carrier": {"charge_before": 0, "captures": "electron", "zero_phonon_line_eV": 2.85, "relaxation_energy_eV": 0.65, "mean_phonon_energy_meV": 26, "huang_rhys_factor": 25.1, "classical_barrier_to_nonradiative_capture_eV": 1.87, "emission_peak_if_radiative_eV": 2.2, "emission_width_at_300_K_eV": 0.45}}, "structure": {"cell": {"a": 8.481, "b": 4.072, "c": 16.438}, "sites": [["Sr", "4c", 0.0804, 0.25, 0.2149], ["Sr", "4c", 0.2424, 0.25, 0.9579], ["Zn", "4c", 0.128, 0.25, 0.6338], ["S", "4c", 0.0061, 0.25, 0.4006], ["S", "4c", 0.1812, 0.25, 0.7737], ["S", "4c", 0.3737, 0.25, 0.5719]], "relaxed_in": "r²SCAN", "starting_structure": "a calculated one from the Materials Project"}, "ground_state": {"method": "r²SCAN", "program": "our DFT code", "energy_above_hull_meV_per_atom": 36, "magnetic_order": "none"}, "notes_on_the_results": {"notes": ["Charges from +3 to −1 were calculated, in a supercell of 96 atoms whose images lie 11.8 Å apart. There, at one mean-value k-point, away from Γ, VASP relaxed 18 defect structures with PBEsol, and then, with r²SCAN, the best at each charge that the defect held. A relaxation stops, often at its first step in the second functional, once it is predicted to gain under 4 meV more in the first or 8 meV in the second, and that gain is counted. One that runs out of steps may have up to 50 meV left. The size correction (after Kumagai and Oba) uses a static permittivity of 11.5 to 12.2 by axis. Of two sites it is on the one that is lowest at a charge of −1, by 0.27 eV in PBEsol. Its other charges were started only there, and on another site its levels may differ.", "Aligned by the mean electrostatic potential, HSE06's valence-band top lies 0.43 eV below r²SCAN's, and its conduction-band bottom 0.16 eV above r²SCAN's, whose gap is 2.79 eV with the supercell's settings. Unless it is said below, a deep level stays put while those edges move, so its depth changes by that edge's shift.", "At the level (0/−1) the hole is localised on a pair of S that were 3.69 Å apart. Its energy is taken from the orbital that it empties, in the distorted cell with that orbital filled, since r²SCAN would spread it out, and moves with the valence-band top from r²SCAN to HSE06.", "At a charge of −1, it has 3 S at 2.47 to 2.60 Å, where Sr had 7 S at 2.94 to 3.23 Å (of which 4 S are now 3.38 to 3.98 Å away), and lies 0.9 Å off the site. At a charge of +1, it has 4 S at 2.49 to 2.77 Å and 1 Zn at 2.99 Å, where Sr had 7 S at 2.94 to 3.23 Å (of which 3 S are now 3.42 to 3.76 Å away), and lies 0.8 Å off the site, and one S atom has moved 1.4 Å towards the defect's site, and two S have formed a bond of 2.13 Å. At a charge of +2, with one unpaired electron and 82% of the atoms' spin on two S, it has 5 S at 2.53 to 3.08 Å, where Sr had 7 S at 2.94 to 3.23 Å (of which 2 S are now 3.51 to 3.85 Å away), and lies 0.8 Å off the site, and one S atom has moved 1.8 Å off its site, and two S have formed a bond of 2.06 Å. At a charge of 0 the defect has the localised hole. It is shared by two S, which close from 3.69 to 3.33 Å and hold 43% and 28% of its orbital.", "These energies put the crystal 36 meV per atom above its competing phases of other formulas, so it is taken as level with them, which narrows the chemical potentials' range or fixes them.", "At a charge of 0 the defect can capture an electron from the conduction-band bottom, which frees 2.85 eV. The atoms then move, by 3.6 amu^½ Å in mass-weighted distance, and give 0.65 eV to phonons, so the emission peaks at 2.20 eV. Of that relaxation, 0.15 eV is the correction for the cell's size, mostly for the ions' polarisation beyond it. The motion and its forces are only those within the cell. By the forces that set off that motion, the phonons' mean energy is 26 meV, and so the Huang–Rhys factor is 25. That makes the band 0.30 eV wide at half its height in the cold, and 0.45 eV at 300 K. The two states' parabolas cross 1.9 eV up, which is the classical barrier to capture without light. Any error in HSE06's gap passes into these energies. Stiff modes rule the phonons' mean energy, so the Huang–Rhys factor is a lower bound. In our tests in GaN, this method's emission peaks were 0.15 to 0.9 eV too low.", "At a charge of +2 the last hole lies on the host, is repelled by the defect, and is bound by less than the valence-band top moves from r²SCAN to HSE06, so that charge isn't counted. Whether a charge more positive than +1 is stable isn't known, since that turns on an energy that this method can't give.", "These numbers aren't settled, and are only for information. With the Fermi level at the valence-band top, the formation energy came out at 0.54 eV at a charge of +2. Counted from the valence-band top, the runs put the level (+2/+1) at 0.27 eV.", "With the Fermi level less than 1.58 eV below the conduction-band bottom its energy is below zero, so it would form until it had pushed the Fermi level back.", "The charge 0 is stable by only 0.03 eV, which is within this method's error, so it may not be stable at all. This Li has no valence electron left to give once the defect's charge is −1, so at +1 the further holes are on the host's atoms. Only the nearest neighbours are listed, so longer bonds may be left out. HSE06 often makes so wide a gap too narrow, by a few tenths of an eV or, in the widest, by over 2 eV, so levels may lie further from one edge or both than is given, and one just inside the true gap may be missed. The edges' error also passes into the formation energies of charged states, and of those with a shallow or localised carrier."]}, "run_times": {"this_property": ["Our DFT code, r²SCAN single point (24 atoms, 16 k-points): 11 s on 4 vCPUs (AMD EPYC 9R45).", "Our DFT code, HSE06 single point (24 atoms, 24 k-points): 1.8 min on 32 vCPUs (AMD EPYC).", "Our DFT code, r²SCAN single point with band energies (24 atoms, 32 k-points, bands at 4 k-points): 33 s on 4 vCPUs (AMD EPYC).", "Our DFT code, r²SCAN DFPT Γ-point phonons, permittivity and Born charges with their ground state (24 atoms, 30 k-points, further k-points of its own for the field's response): 2.3 min on 16 vCPUs (AMD EPYC).", "pydefect, finite-size charge corrections, 31 runs: 2 to 6 s each on 4 vCPUs (Intel Xeon), summing to 1.7 min.", "Its runs, timed or not, include those on the perfect crystal, and any on an element, but not those behind its hull of competing phases."]}}